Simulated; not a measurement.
{"formula": "LaNiCu4", "space_group": "P-6m2", "property": "relaxed structure and formation energy", "method": {"name": "r²SCAN", "program": "dft", "known_error": "On alloys and other crystals with few anions or none in our tests, it missed measured formation enthalpies by 0.05 eV per atom and volumes by 1.5% on average. Its competing phases and elements may have used one too. Put on one zero, their energies agreed within 0.13 meV per atom in nine of ten, but about one magnetic run in fifty ended in another state."}, "notes": ["A learned potential took the relaxation's first steps, and DFT finished it. No distortion of lower symmetry was looked for, except any that an order of spins or orbitals brings, so the crystal may be unstable against one.", "The hull is built from a list of measured and predicted phases of these elements, in the same method. Most of those were relaxed by a learned potential and then loosely by DFT, which in a few left the potential's cell as it was.", "In our tests the cohesive energies of 22 transition metals missed by 0.4 eV per atom on average, and a compound carries its elements' errors in proportion.", "The states at the Fermi level are averaged over about 0.1 eV.", "A label such as Cu1 counts that element's sites, in the structure's order.", "The formation energy is relative to double hcp La, ferromagnetic fcc Ni and fcc Cu.", "Our list of phases has no other structure of this formula, so none was compared."], "values": {"formation_energy_eV_per_atom": -0.174, "energy_above_hull_meV_per_atom": 0, "cohesive_energy_eV_per_atom": 4.2, "band_gap_eV": 0.0, "states_at_fermi_level_per_eV_per_atom": 0.47, "unenhanced_sommerfeld_coefficient_mJ_per_K2_per_mol_of_atoms": 1.12, "density_g_per_cm3": 8.29, "volume_Å3_per_atom": 15.09, "magnetic_order": "none", "dimensions_of_bonding": 3, "is_polar": false, "nearest_neighbours_Å": {"Ni–Cu": 2.5, "Cu–Cu": 2.51, "La–Ni": 2.93}, "neighbours": {"La": "3 Ni at 2.93 Å and 15 Cu (3 at 2.93 and 12 at 3.25 Å)", "Ni": "9 Cu (6 at 2.50 and 3 at 2.93 Å) and 3 La at 2.93 Å", "Cu1": "6 Cu at 2.51 Å, 3 Ni at 2.93 Å and 3 La at 2.93 Å", "Cu2": "2 Ni at 2.50 Å, 6 Cu (2 at 2.51, 2 at 2.52 and 2 at 2.56 Å) and 4 La at 3.25 Å [icosahedron]"}, "lowest_mixture_of_other_formulas": [{"formula": "LaCu5", "space_group": "P6/mmm", "share_of_atoms": 0.5, "formation_energy_eV_per_atom": -0.137, "structure_is_from": "the Materials Project"}, {"formula": "LaNi2Cu3", "space_group": "P6/mmm", "share_of_atoms": 0.5, "formation_energy_eV_per_atom": -0.204, "structure_is_from": "the Materials Project"}], "energy_above_that_mixture_meV_per_atom": -3}, "measured": ["Measured on LaNiCu4 (Haucke compound, P6/mmm): Sommerfeld coefficient 1.68 mJ/(K²·mol of atoms) (polycrystal, low-temperature calorimetry).", "Measured on LaNiCu4 (P6/mmm): formation enthalpy -93.3 kJ/mol (298 K).", "Measured on LaNiCu4 (P6/mmm): formation enthalpy -93.3 kJ/mol, or -0.161 eV/atom (298 K)."], "structure": {"cell": {"a": 5.079, "c": 4.053}, "sites": [["La", "1a", 0, 0, 0], ["Ni", "1c", "1/3", "2/3", 0], ["Cu", "1e", "2/3", "1/3", 0], ["Cu", "3k", 0.4988, 0.5012, 0.5]], "relaxed_in": "r²SCAN", "before_relaxation": {"source": "a guess, made by putting other elements into another crystal's structure, and relaxing or resizing it with learned potentials", "space_group": "P-6m2", "cell": {"a": 5.052, "c": 4.077}, "sites": [["La", "1a", 0, 0, 0], ["Ni", "1c", "1/3", "2/3", 0], ["Cu", "1e", "2/3", "1/3", 0], ["Cu", "3k", 0.499, 0.501, 0.5]]}}, "notes_on_the_results": {"notes": ["The relaxed crystal is itself among the listed phases, one built by analogy with a form of HoNiCu₄.", "No lower state came from starting with parallel or opposed spins."]}, "run_times": {"relaxation_and_ground_state": ["The learned potential PET-OMat, first guess at the structure, which DFT may not use (6 atoms): 12 s on 4 vCPUs (AMD EPYC).", "r²SCAN single point, 11 runs: from 9 s (6 atoms, 480 k-points, light settings) to 64 s (12 atoms, 216 k-points, spin-polarised, light settings) on 4 vCPUs (AMD EPYC), summing to 3.6 min.", "r²SCAN single point (12 atoms, 240 k-points, spin-polarised, light settings): 31 s on 16 vCPUs (AMD EPYC).", "r²SCAN relaxation (6 atoms, 576 k-points, 4 steps): 22 s on 4 vCPUs (AMD EPYC).", "r²SCAN single point with band energies (6 atoms, 640 k-points, bands at 209 k-points): 19 s on 4 vCPUs (AMD EPYC).", "Together these used 26 vCPU-minutes."]}}